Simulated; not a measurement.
{"formula": "K2Na2ZnAs2", "space_group": "R-3m", "property": "refractive index and optical absorption", "method": {"name": "r²SCAN+rVV10 by independent particles, moved to HSE06's gap, without excitons, local fields, phonons or spin–orbit coupling", "program": "dft", "known_error": "In our tests on 54 crystals with direct gaps over 1.2 eV, it missed the refractive index measured below the gap by 3% on average, while Abbe numbers were about a quarter too high, and absorption near the edge was often only half the measured."}, "notes": ["The onsets share the error of HSE06's gap. In our tests on 150 semiconductors to which it gave 1 to 4 eV, HSE06 missed the measured gap by 0.3 eV on average, and was up to about 1 eV too narrow in ionic ones."], "caution": "Some of these results are doubtful; see the notes after them.", "values": {"refractive_index_at_long_wavelengths": 2.34, "electronic_permittivity": 5.47, "refractive_index_at_589_nm": 2.79, "refractive_index_at_589_nm_by_polarisation": {"across c": 2.55, "along c": 3.22}, "birefringence_at_long_wavelengths": 0.483, "birefringence_at_589_nm": 0.669, "abbe_number": null, "onset_of_direct_absorption_at_1_per_μm_eV": 1.95, "onset_above_band_gap_eV": 0.65, "onset_of_direct_absorption_at_10_per_μm_eV": 2.78, "direct_absorption_at_589_nm_per_μm": 3.4, "efficiency_of_an_ideal_solar_cell_0.5_μm_thick_by_direct_absorption_percent": 16.4}, "structure": {"cell": {"a": 5.276, "c": 27.284}, "sites": [["K", "6c", 0, 0, 0.207], ["Na", "6c", 0, 0, 0.3871], ["Zn", "3a", 0, 0, 0], ["As", "6c", 0, 0, 0.0832]], "relaxed_in": "r²SCAN+rVV10", "starting_structure": "a calculated one from the Open Quantum Materials Database"}, "ground_state": {"method": "r²SCAN+rVV10", "program": "dft", "energy_above_hull_meV_per_atom": 42, "magnetic_order": "none"}, "notes_on_the_results": {"notes": ["Every transition is moved up by 0.27 eV, which makes the least direct gap 1.29 eV, as in HSE06. That is also its band gap.", "The transition across r²SCAN+rVV10's least direct gap, at Γ, is forbidden or nearly so: its Kane energy 2|p|²/m is under 0.01 eV. The first transition at that point whose mean Kane energy is 1 eV or more lies 0.66 eV higher.", "Direct absorption that is under 1 per μm, but can still matter in a thick piece, begins at the least direct gap of 1.29 eV.", "Some polarisation reaches 1 per μm at 1.93 eV, and at 2.46 eV all of them do, a spread of 0.54 eV. By axis, it is first reached at 1.93 eV across c and 2.46 eV along c.", "Up to 8 eV, the mean ε₂, smoothed by 0.1 eV, has peaks of 8.5 at 3.2 eV, 7.7 at 4.2 eV and 8.2 at 5.2 eV.", "Light of 589 nm lies above the direct gap, so the index there is the real part of a complex one, which we haven't tested and which can change fast with the wavelength. The mean index rises by 0.3232 from 656 to 486 nm, for an Abbe number of 5.5, which doesn't count, since the crystal absorbs at or near those wavelengths.", "Sunlight (AM1.5G) offers 35.9 mA/cm² above the band gap of 1.29 eV, of which a film 500 nm thick on a mirror, with no reflection at its front, absorbs 18.2. With only the radiative loss of a perfect absorber with that gap, a film's efficiency would be 16.4%.", "Spin–orbit coupling, which is left out, narrows the band gap by 0.08 eV, and may move the onsets by as much.", "The remaining notes are on the crystal's structure and ground state.", "At its size, the gap in r²SCAN+rVV10 is typically 20 to 40% too narrow, by our tests, and can be under half the real one."]}, "run_times": {"this_property": ["HSE06 single point with band energies (7 atoms, 64 k-points, bands at 2 k-points): 16 s on 16 vCPUs (Intel Xeon).", "r²SCAN+rVV10 single point with independent-particle optics (7 atoms, 81 k-points, 78 bands, k·p interpolation between the k-points): 47 s on 4 vCPUs (Intel Xeon).", "r²SCAN+rVV10 single point with independent-particle optics (7 atoms, 81 k-points, 1 k-point for the optics, 12 empty bands): 33 s on 4 vCPUs (Intel Xeon).", "Together these used 9.6 vCPU-minutes."]}}